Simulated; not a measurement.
{"formula": "GaN", "crystal": "GaN", "space_group": "P6_3mc", "property": "how much a point defect lowers the lattice thermal conductivity", "of": {"defect": "H on N's site", "site": "2b (0.3333, 0.6667, 0.3768)", "charge": 0, "unpaired_electrons": 0, "guest's_distance_from_that_site_in_r²SCAN_Å": 1.18, "masses_amu": {"H": 1.0, "N": 14.0}, "1e20_per_cm3_as_percent_of_the_atoms": 0.11}, "series": ["Defects on N's site in GaN, at a charge of 0, as scatterers of heat", "H on N's site in GaN, at each charge, as a scatterer of heat", "H on N's site in different crystals, at a charge of 0, as a scatterer of heat"], "method": {"programs": "VASP 6.6.1 for the forces, phono3py 4.13 for three-phonon scattering and the Boltzmann equation, FourPhonon 1.3 for four-phonon scattering, and our own scripts for the sum over the three lowest branches, isotope scattering (by Tamura's formula), relaxations, force constants and T-matrix", "steps": ["The defect's spin and starting structure were taken from a separate search of ours in VASP, among several structures. By that search's energies in r²SCAN, set against HSE06's band edges, this is its stable charge for Fermi levels from 2.18 to 3.21 eV above the valence-band top, in a gap of 3.21 eV.", "It was relaxed in r²SCAN in supercells of 72 and 192 sites, and from r²SCAN's structure in HSE06 and in PBEsol in 72, each at that method's own lattice constants. Since one k-point can distort a defect in the small supercell, r²SCAN relaxed it there with 3 symmetric ones, and the force that one alone then leaves was taken out of the other two methods' relaxations. Its distances and stretching constants are given for the large supercell in r²SCAN, and for the small one in the other two.", "In each of those, force constants were calculated for the guest and its first neighbours, and for any far-moved or spin-bearing atoms and their neighbours, by moves of ±0.02 Å, with symmetry used for equivalent atoms. In r²SCAN's small supercell that was done for the nearest 19 atoms, out to about the second neighbours, and every method takes the outer ones' part from there. HSE06 and PBEsol take the change from the small supercell to the large one from r²SCAN. Further out, to about 9 Å, the change in the force constants comes from the defect's strain and the pure crystal's third-order constants.", "Each phonon's rate of scattering is the T-matrix's, which holds to all orders for one defect in an endless crystal (after Mingo and others, 2010). It's averaged over the defect's orientations, multiplied by the concentration, and added to the phonon's other rates. A rate that is given for a frequency is a weighted mean over the phonons within about 12% of it, each scaled to it as the fourth power (or within about 20% and as the square, for the pure crystal's). So near a sharp resonance it can be far from the rate at that very frequency. Mass and bonds interfere, so their separate parts don't add up to the whole. A resonance here is a frequency at which one scattering channel's phase shift rises through an odd multiple of π/2, where that channel scatters as strongly as it can. It may be sharp or very broad, and is counted only if the shift goes on by at least 0.1π before it falls back. The shifts are found with the crystal's spectrum smoothed over about 0.2% of its highest frequency, so a resonance that needs a sharper feature of that spectrum, such as a flat band's edge, isn't counted. In 200 tests on coarser grids of frequencies and wavevectors, 96% gave the same result within 3%. In the others the lowest resonance moved by up to 60%, or was found on only one grid.", "The pure crystal was relaxed in each method, at 0 K and with no thermal expansion. HSE06's was relaxed in r²SCAN with the hybrid's change in the forces and stress added, as found in a supercell of 72 atoms.", "Its harmonic force constants come from moving each atom by ±0.02 Å, in r²SCAN in a supercell of 192 atoms. HSE06's and PBEsol's are those, plus the method's own difference from r²SCAN in 72 atoms. Each supercell has one k-point, away from Γ, and a cutoff of 420 eV. The dipoles' long-range part has VASP's Born charges in PBEsol, and the electronic permittivity in r²SCAN from our DFT code. It's multiplied by 1.05 in HSE06 and 0.91 in PBEsol, as fitted to their distant force constants.", "Its third- and fourth-order constants were fitted to the forces in small, randomly shaken supercells, in r²SCAN and in PBEsol. HSE06 has no fit of its own. It takes r²SCAN's, with the third order multiplied by 0.99, the ratio of the two methods' cubic forces in one shaken supercell.", "The conductivity is the lattice's alone, with three-phonon, four-phonon and natural isotope scattering, and is a mean over directions unless one is named. Relaxation times were summed over a mesh of 10,935 wavevectors, except in the three lowest branches, which our own script summed over 6,000 distinct ones that crowd towards Γ. There the three- and four-phonon rates are interpolated, with the three-phonon ones near Γ calculated on meshes two and four times as fine. For longer waves than were calculated, both are taken to fall as the square of the frequency. What the full solution of the Boltzmann equation adds to the relaxation times' result was taken from a mesh of 2,025 wavevectors, and the tunnelling between branches was added."], "known_error": "This method missed our pass mark against measurements at 300 K. For 11 impurities that give few free carriers, r²SCAN's added thermal resistivity is typically off by a factor of 1.6, either way, where the mark was 1.5. The worst three are off by 2.5 to 3, and the conductivity itself typically by 22%. Of 21 pairs of their samples that differ clearly, 15 are in the right order. A twelfth impurity gave no result. The change in the force constants is cut off beyond the nearest atoms, in every method alike. Against r²SCAN's own forces for a frozen sound wave, on ten dopants, that put the bonds' part of the scattering off by about 10% in the middle of the acoustic band, and by a typical factor of 1.5 (2.7 at worst) at the lowest frequencies tested, either way. Against published calculations of 12 defects, r²SCAN's added resistivity is within 40% for nine. For three shallow dopants it's about two to four times smaller than theirs, which we haven't explained."}, "results": {"r²SCAN": {"mean_conductivity_at_300_K_W_per_m_K": {"pure": 236, "1e17 per cm³": 235, "1e18 per cm³": 227, "1e19 per cm³": 179, "1e20 per cm³": 78.9, "1e21 per cm³": 22.9}, "defects_per_cm3_that_lower_it_by": {"a tenth": 3e+18, "half": 4e+19}, "with_1e20_defects_per_cm3": {"fall_at_300_K_percent": 67, "added_thermal_resistivity_at_300_K_m_K_per_kW": 8.4, "conductivity_at_300_K_with_part_of_the_scattering_W_per_m_K": {"the change of mass alone": 232, "the change of the bonds alone": 73.2}, "other_conductivities_W_per_m_K": {"across c, at 300 K": {"pure": 234, "with_defects": 77.6}, "along c, at 300 K": {"pure": 241, "with_defects": 81.4}, "at 200 K": {"pure": 388, "with_defects": 101}, "at 400 K": {"pure": 169, "with_defects": 66.2}, "at 600 K": {"pure": 106, "with_defects": 51.1}, "with boundaries that limit free paths to 20 nm, at 300 K": {"pure": 21.3, "with_defects": 16.0}, "with boundaries that limit free paths to 100 nm, at 300 K": {"pure": 61.5, "with_defects": 31.8}, "with boundaries that limit free paths to 1000 nm, at 300 K": {"pure": 147, "with_defects": 49.2}}, "below_which_half_of_the_heat_is_carried_by_relaxation_times_at_300_K": {"frequency_THz": {"pure": 3.5}, "free_path_nm": {"pure": 350}}, "mean_scattering_rates_of_phonons_at_300_K_per_ns": {"1 THz": {"by_their_mass_alone": 0.0015, "in_the_pure_crystal": 1.3}, "1.5 THz": {"by_their_mass_alone": 0.0074, "in_the_pure_crystal": 2.2}, "2 THz": {"by_their_mass_alone": 0.022, "in_the_pure_crystal": 3.9}, "3 THz": {"by_their_mass_alone": 0.1, "in_the_pure_crystal": 12}, "4 THz": {"by_their_mass_alone": 0.36}, "6 THz": {"by_their_mass_alone": 0.71, "in_the_pure_crystal": 27}}}, "lowest_resonance": {"frequency_THz": 2.7}, "the_guest's_neighbours": [{"to": "2 Ga", "distance_Å": 1.67, "stretching_constant_eV_per_Å2": 4.0}, {"to": "4 N", "distance_Å": 2.57, "stretching_constant_eV_per_Å2": 2.4}, {"to": "1 Ga", "distance_Å": 2.71, "stretching_constant_eV_per_Å2": 0.5}, {"to": "1 Ga", "distance_Å": 2.74, "stretching_constant_eV_per_Å2": 0.5}], "N's_neighbours_in_the_pure_crystal": [{"to": "4 Ga", "distance_Å": 1.95, "stretching_constant_eV_per_Å2": 8.2}], "principal_stiffnesses_against_moving_that_atom_alone_eV_per_Å2": {"H": [2.2, 2.5, 11.6], "N in the pure crystal": [19.4, 19.4, 19.5]}}, "HSE06": {"mean_conductivity_at_300_K_W_per_m_K": {"pure": 234, "1e17 per cm³": 234, "1e18 per cm³": 226, "1e19 per cm³": 180, "1e20 per cm³": 81.4, "1e21 per cm³": 24.0}, "defects_per_cm3_that_lower_it_by": {"a tenth": 3.2e+18, "half": 4.3e+19}, "with_1e20_defects_per_cm3": {"fall_at_300_K_percent": 65, "added_thermal_resistivity_at_300_K_m_K_per_kW": 8.0, "conductivity_at_300_K_with_part_of_the_scattering_W_per_m_K": {"the change of mass alone": 230, "the change of the bonds alone": 75.4}, "other_conductivities_W_per_m_K": {"across c, at 300 K": {"pure": 235, "with_defects": 80.7}, "along c, at 300 K": {"pure": 234, "with_defects": 82.7}, "at 200 K": {"pure": 390, "with_defects": 105}, "at 400 K": {"pure": 167, "with_defects": 67.9}, "at 600 K": {"pure": 104, "with_defects": 51.9}, "with boundaries that limit free paths to 20 nm, at 300 K": {"pure": 21.5, "with_defects": 16.1}, "with boundaries that limit free paths to 100 nm, at 300 K": {"pure": 60.9, "with_defects": 31.9}, "with boundaries that limit free paths to 1000 nm, at 300 K": {"pure": 144, "with_defects": 49.5}}, "below_which_half_of_the_heat_is_carried_by_relaxation_times_at_300_K": {"frequency_THz": {"pure": 3.4}, "free_path_nm": {"pure": 370}}, "mean_scattering_rates_of_phonons_at_300_K_per_ns": {"1 THz": {"by_their_mass_alone": 0.0014, "in_the_pure_crystal": 1.2}, "1.5 THz": {"by_their_mass_alone": 0.007, "in_the_pure_crystal": 2.1}, "2 THz": {"by_their_mass_alone": 0.021, "in_the_pure_crystal": 3.9}, "3 THz": {"by_their_mass_alone": 0.098, "in_the_pure_crystal": 12}, "4 THz": {"by_their_mass_alone": 0.32}, "6 THz": {"by_their_mass_alone": 0.66}}}, "lowest_resonance": {"frequency_THz": 2.8}, "the_guest's_neighbours": [{"to": "2 Ga", "distance_Å": 1.68, "stretching_constant_eV_per_Å2": 3.7}, {"to": "4 N", "distance_Å": 2.55, "stretching_constant_eV_per_Å2": 2.5}, {"to": "1 Ga", "distance_Å": 2.7, "stretching_constant_eV_per_Å2": 0.5}, {"to": "1 Ga", "distance_Å": 2.76, "stretching_constant_eV_per_Å2": 0.4}], "N's_neighbours_in_the_pure_crystal": [{"to": "3 Ga", "distance_Å": 1.94, "stretching_constant_eV_per_Å2": 8.1}, {"to": "1 Ga", "distance_Å": 1.95, "stretching_constant_eV_per_Å2": 7.6}], "principal_stiffnesses_against_moving_that_atom_alone_eV_per_Å2": {"H": [2.0, 2.5, 11.3], "N in the pure crystal": [19.4, 19.7, 19.7]}}, "PBEsol": {"mean_conductivity_at_300_K_W_per_m_K": {"pure": 221, "1e17 per cm³": 220, "1e18 per cm³": 213, "1e19 per cm³": 170, "1e20 per cm³": 76.7, "1e21 per cm³": 22.7}, "defects_per_cm3_that_lower_it_by": {"a tenth": 3.2e+18, "half": 4.4e+19}, "with_1e20_defects_per_cm3": {"fall_at_300_K_percent": 65, "added_thermal_resistivity_at_300_K_m_K_per_kW": 8.5, "conductivity_at_300_K_with_part_of_the_scattering_W_per_m_K": {"the change of mass alone": 217, "the change of the bonds alone": 71.5}, "other_conductivities_W_per_m_K": {"across c, at 300 K": {"pure": 220, "with_defects": 75.6}, "along c, at 300 K": {"pure": 223, "with_defects": 78.9}, "at 200 K": {"pure": 367, "with_defects": 99.7}, "at 400 K": {"pure": 157, "with_defects": 63.9}, "at 600 K": {"pure": 97.0, "with_defects": 48.7}, "with boundaries that limit free paths to 20 nm, at 300 K": {"pure": 20.6, "with_defects": 15.5}, "with boundaries that limit free paths to 100 nm, at 300 K": {"pure": 58.6, "with_defects": 30.6}, "with boundaries that limit free paths to 1000 nm, at 300 K": {"pure": 138, "with_defects": 47.4}}, "below_which_half_of_the_heat_is_carried_by_relaxation_times_at_300_K": {"frequency_THz": {"pure": 3.4}, "free_path_nm": {"pure": 350}}, "mean_scattering_rates_of_phonons_at_300_K_per_ns": {"1 THz": {"by_their_mass_alone": 0.0016, "in_the_pure_crystal": 1.3}, "1.5 THz": {"by_their_mass_alone": 0.0079, "in_the_pure_crystal": 2.4}, "2 THz": {"by_their_mass_alone": 0.024, "in_the_pure_crystal": 4.1}, "3 THz": {"by_their_mass_alone": 0.11, "in_the_pure_crystal": 13}, "4 THz": {"by_their_mass_alone": 0.42, "in_the_pure_crystal": 33}, "6 THz": {"by_their_mass_alone": 0.66}}}, "lowest_resonance": {"frequency_THz": 2.7}, "the_guest's_neighbours": [{"to": "2 Ga", "distance_Å": 1.67, "stretching_constant_eV_per_Å2": 4.0}, {"to": "3 N", "distance_Å": 2.55, "stretching_constant_eV_per_Å2": 2.2}, {"to": "1 N", "distance_Å": 2.56, "stretching_constant_eV_per_Å2": 2.2}, {"to": "1 Ga", "distance_Å": 2.68, "stretching_constant_eV_per_Å2": 0.5}, {"to": "1 Ga", "distance_Å": 2.75, "stretching_constant_eV_per_Å2": 0.5}], "N's_neighbours_in_the_pure_crystal": [{"to": "4 Ga", "distance_Å": 1.95, "stretching_constant_eV_per_Å2": 7.9}], "principal_stiffnesses_against_moving_that_atom_alone_eV_per_Å2": {"H": [1.8, 2.1, 11.3], "N in the pure crystal": [18.3, 18.5, 18.5]}}}, "structure": {"host": {"cell_in_Å": {"r²SCAN": {"a": 3.189, "c": 5.193}, "HSE06": {"a": 3.184, "c": 5.18}, "PBEsol": {"a": 3.181, "c": 5.182}}, "sites_in_r²SCAN": [["Ga", "2b", 0.3333, 0.6667, 0.0], ["N", "2b", 0.3333, 0.6667, 0.3768]], "starting_structure": "a calculated one from the Materials Project"}, "the_guest's_place_in_r²SCAN_as_fractions_of_the_cell": [0.158, 0.841, 0.506], "nearby_atoms_in_r²SCAN_in_Å_from_the_guest_with_x_along_a_and_y_in_the_plane_of_a_and_b": [["H", 0.0, 0.0, 0.0], ["Ga", 0.75, 1.49, 0.07], ["Ga", -0.92, -1.39, 0.07], ["N", -0.81, 2.34, -0.68], ["N", -2.43, -0.47, -0.68], ["N", 0.83, 1.41, 1.99], ["N", -0.8, -1.42, 1.99], ["Ga", 2.34, -1.35, -0.27], ["Ga", 0.82, -0.47, 2.55], ["Ga", 1.0, -0.58, -2.48], ["Ga", -2.38, 1.37, -0.03], ["N", 2.37, -1.37, 1.79], ["N", 2.38, 2.25, -0.65], ["N", -2.36, 1.37, 1.93], ["N", -0.75, -3.19, -0.65]]}, "notes": {"on all the methods": ["These values are for this defect alone, spread at random, with no clusters or precipitates. The higher concentrations may be far more than the crystal can dissolve.", "In r²SCAN the guest has moved 1.2 Å off the site of the N that it replaces, so it isn't a plain substitution, and is more like an interstitial beside a vacancy.", "Spin–orbit coupling is left out.", "In r²SCAN, the added resistivity at 1e20 per cm³ changes by 1.8% without the finest mesh of wavevectors, by relaxation times, and by 7% if the second neighbours' own force constants come from the strain alone.", "In the small supercell, one k-point leaves a force of up to 0.23 eV/Å in r²SCAN on the structure that was relaxed with several. So the defect feels its periodic images strongly there, and the other methods' differences from r²SCAN are less sure.", "The pure crystal's own force constants and scattering rates were calculated once beforehand, in 599 core-hours, which the runs below leave out."], "on r²SCAN": ["Left free, it lost some of the symmetry of r²SCAN's structure in the small supercell, but gained only 3 meV by that. The single k-point lacks that symmetry too and is the likely cause, so it was relaxed again with the symmetry held, and that is the structure used."]}, "run_times": ["r²SCAN relaxation in VASP, 5 runs (72 to 192 atoms): 855 to 2,091 s each on 32 vCPUs (AMD EPYC, Intel Xeon).", "r²SCAN relaxation in VASP (72 atoms): 123 s on 16 vCPUs (AMD EPYC).", "r²SCAN force constants in VASP, 4 runs (72 atoms): 570 to 2,234 s each on 16 vCPUs (AMD EPYC, Intel Xeon).", "the change in the force constants, and the supercell's stability, 4 runs: 1 to 2 s each on 4 vCPUs (AMD EPYC).", "r²SCAN force constants in VASP, 4 runs (192 atoms): 3,894 to 6,204 s each on 32 vCPUs (AMD EPYC, Intel Xeon).", "the change in the force constants, matched between the supercells, 3 runs: 1 to 2 s each on 4 vCPUs (Intel Xeon).", "the T-matrix, and the Boltzmann equation in phono3py, 3 runs: 230 to 337 s each on 16 vCPUs (AMD EPYC).", "the scattering's phase shifts, for any resonances, 3 runs: 67 to 74 s each on 16 vCPUs (AMD EPYC, Intel Xeon).", "HSE06 relaxation in VASP (72 atoms): 735 s on 32 vCPUs (Intel Xeon).", "HSE06 force constants in VASP, 4 runs (72 atoms): 1,561 to 1,947 s each on 32 vCPUs (AMD EPYC, Intel Xeon).", "PBEsol relaxation in VASP (72 atoms): 350 s on 16 vCPUs (Intel Xeon).", "PBEsol force constants in VASP (72 atoms): 953 s on 16 vCPUs (Intel Xeon)."]}